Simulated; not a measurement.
{"formula": "InTeSe3", "space_group": "P2_1/m", "property": "lattice thermal conductivity", "of": {"temperature_K": 300}, "method": {"name": "harmonic phonons by finite displacements in r²SCAN+rVV10", "program": "Our DFT code for the forces and phonopy 4.13 for the interpolation, with our own scripts for the force constants and sums", "known_error": "In our tests of r²SCAN, 11 of 136 crystals with a measured structure had an imaginary mode, and in 7 crystals whose lowest mode was at 20i to 73i cm⁻¹, VASP's lay within 9 cm⁻¹ of it."}, "notes": ["The electrons are smeared by 0.15 eV, which weakens any anomaly that comes from the Fermi surface.", "In a metal an imaginary mode can depend on the functional: in our test on a compound without moments, one of about 70i cm⁻¹ in r²SCAN was a real 75 in PBEsol.", "The k-points can move a metal's low modes far: in our tests a denser mesh raised one by half in one metal, and made a large imaginary one real in another.", "Wavevectors q are in the reciprocal axes of the conventional cell.", "The values leave out spin–orbit coupling."], "caution": "Some of these results are doubtful; see the notes after them.", "values": {"conductivity_W_per_m_K": null}, "structure": {"cell": {"a": 6.949, "b": 3.885, "c": 10.322, "beta": 92}, "sites": [["In", "2e", 0.2238, 0.25, 0.0188], ["Te", "2e", 0.3395, 0.25, 0.6468], ["Se", "2e", -0.0731, 0.25, 0.8403], ["Se", "2e", 0.5812, 0.25, 0.142], ["Se", "2e", 0.7505, 0.25, 0.5205]], "relaxed_in": "r²SCAN+rVV10", "starting_structure": "a calculated one from the Alexandria database"}, "ground_state": {"method": "r²SCAN+rVV10", "program": "our DFT code", "energy_above_hull_meV_per_atom": 63, "magnetic_order": "none"}, "notes_on_the_results": {"notes": ["No conductivity was calculated, since the Boltzmann equation needs every phonon to be real.", "The imaginary modes weren't calculated again with more k-points, although too few can make one where the bands are steep.", "There are imaginary modes at 4 of the 8 wavevectors that were calculated. The lowest calculated mode is 112i cm⁻¹ at q = (1/2, 0, 1/2). It has 52% of its kinetic energy on Te and 48% on Se, and moves the atoms mostly along b. So the crystal, as calculated, would distort at 0 K, unless zero-point motion prevents it. Heat can make such a structure stable, which harmonic phonons can't show.", "The remaining notes are on the crystal's structure and ground state.", "The crystal's relaxation moved far from the starting structure."]}, "run_times": {"this_property": ["Our DFT code, r²SCAN+rVV10 single point, 83 runs: from 18 s (10 atoms, 288 k-points) to 1.9 min (20 atoms, 144 k-points) on 16 vCPUs (AMD EPYC), summing to 1.7 h.", "phonopy, phonon spectrum and thermal properties from given force constants (10 atoms): 2 s on 4 vCPUs (AMD EPYC).", "phonopy, phonon density of states from given force constants (10 atoms): 2 s on 4 vCPUs (AMD EPYC).", "Together these used 27 vCPU-hours."]}}